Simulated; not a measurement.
{"formula": "BaPdSi4", "space_group": "C2/m", "property": "optical response and colour of a metal", "method": {"name": "r²SCAN", "program": "dft", "known_error": "In our tests on 21 metals, its reflectance near 633 nm missed the measured one by 4 percentage points in the median, but by 19 to 28 in copper, TiN and AuAl₂, and in an earlier test by 38 in VN."}, "notes": ["The spectrum is that of independent particles, without local fields or spin–orbit coupling. The free electrons' damping isn't calculated, but taken as 0.1 eV. The transitions between bands are smeared by 0.1 eV, and their lifetimes, which would smooth peaks and dips, are left out.", "A reflectance is a flat surface's at normal incidence, and the colour is that of its mirror reflection in daylight. They and ε are means over polarisations. The film is free-standing and has that mean ε, and the sunlight is AM1.5G. The sphere is far smaller than the wavelength, and a value for a range is a mean over photon energy.", "The lowest plasmon is taken as the first energy at which ε₁ rises through zero with an ε₂ under 2, or under 5 if that zero is sharp. The strongest peak of energy loss can lie far higher. Over 8 eV ε₁ often grazes zero, so the plasmon can be many eV wide, and another zero could have counted. Its energy hasn't been tested against measurement."], "structure": {"cell": {"a": 10.877, "b": 6.078, "c": 8.587, "beta": 120.07}, "sites": [["Ba", "4i", 0.1797, 0, 0.7759], ["Pd", "4i", 0.4715, 0, 0.1998], ["Si", "4g", 0, 0.2325, 0], ["Si", "4i", 0.2176, 0, 0.1879], ["Si", "8j", 0.1379, 0.2039, 0.3701]], "relaxed_in": "r²SCAN", "starting_structure": "a calculated one from the Alexandria database"}, "values": {"unscreened_plasma_energy_of_free_electrons_eV": 2.67, "least_unscreened_plasma_energy_over_polarisations_eV": 1.61, "polarisation_of_plasmon_and_onset": "in the direction in which the crystal conducts best", "lowest_plasmon_eV": 13.16, "interband_onset_eV": null, "reflectance_percent": {"450 nm": 52, "550 nm": 51, "633 nm": 52, "650 nm": 52}, "permittivity_at_633_nm": {"ε1": 5.6, "ε2": 22}, "interband_ε2": {"0.5 eV": 19, "0.75 eV": 23, "1 eV": 24, "1.25 eV": 27, "1.5 eV": 25, "2 eV": 21, "3 eV": 15, "5 eV": 9.1}, "colour_CIELAB": {"L*": 77, "a*": 0, "b*": 0, "C*": 0}, "sunlight_absorbed_by_an_opaque_piece_percent": 48, "daylight_through_a_10_nm_film_percent": 22, "width_of_hyperbolic_range_eV": 0.0, "absorption_of_a_small_sphere_in_water_um2_per_um3": {"400 to 700 nm": 12, "700 to 1350 nm": 3.7}, "mean_interband_ε2_from_800_to_2500_nm": 24}, "ground_state": {"method": "r²SCAN", "program": "dft", "energy_above_hull_meV_per_atom": 95, "magnetic_order": "none"}, "notes_on_the_results": {"notes": ["The free electrons' plasma energy is 2.67 eV (3.2 nearly perpendicular to the ab plane, 3.0 along b and 1.6 at 10° from a). The plasmon is given for light polarised in the direction in which the crystal conducts best. That polarisation's ε₁ first rises through zero at 0.52 eV, but with an ε₂ of 42 that is too damped to count as a plasmon. The lowest zero that is sharp, or has little loss, is the plasmon at 13.16 eV.", "Up to 8 eV, the mean ε₂ of the transitions between bands has a local peak of 27 at 1.2 eV. For light polarised in the direction in which the crystal conducts best, the ε₂ of the transitions between bands is already over 1 at 0.3 eV, the lowest energy that is looked at, so no onset is given. A clear window, in which it stays under 1 just above the plasmon, is looked for only where the plasmon lies under 5 eV.", "At 633 nm, by axis, ε is 0.67 + 26i perpendicular to the ab plane, 2.8 + 25i along b and 13 + 14i along a. Depending on the polarisation, the reflectance runs from 43 to 57%, a contrast of 14 points.", "The absorption of a small sphere of it in water has no strong, clear peak between 0.5 and 5 eV, but rises to 59 μm² per μm³ by 5 eV. The sphere's plasmon needs ε₁ near −3.5 and a small ε₂.", "From 2.06 eV to 4.92 eV, ε₁ is negative for one polarisation and positive for another, and that is the widest of several such stretches. But to count as hyperbolic it has to be larger in size than ε₂ in both, and no such range is 0.05 eV wide. Within that stretch it comes nearest at 3.04 eV, where ε is −5.4 + 15i at 44° from c and 6.3 + 15i at 14° from a."]}, "run_times": {"this_property": ["r²SCAN single point with independent-particle optics (12 atoms, 240 k-points, 136 bands, k·p interpolation between the k-points): 38 s on 16 vCPUs (AMD EPYC)."]}}